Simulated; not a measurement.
{"formula": "Y3Pd2Cu4", "space_group": "C2/m", "property": "Bader charges", "method": {"name": "r²SCAN, with Bader's analysis of the density", "program": "our DFT code", "known_error": "In our tests on over 100 crystals, our DFT code's and VASP's mean charges of an element differed by 0.01 e in the median, and by about 0.3 e at most, in perchlorates, where our DFT code's match a calculation with all the electrons."}, "notes": ["Sites are numbered by element in the order of the structure's list, and are given only where an element's atoms differ by 0.05 e or more.", "A Bader charge is not an oxidation state: in a salt it's usually smaller, and in an alloy it also counts how the atoms share the space.", "Our own script averages the atoms' charges, and gives any maximum of the density on a bond between two like atoms of a non-metal or metalloid to those atoms.", "Electrons between the atoms, as in an electride, count as an atom's unless the density has a maximum there."], "structure": {"cell": {"a": 10.382, "b": 4.215, "c": 8.294, "beta": 110.84}, "sites": [["Y", "2a", 0, 0, 0], ["Y", "4i", 0.3312, 0, 0.3365], ["Pd", "4i", 0.3895, 0, 0.7286], ["Cu", "4i", 0.05, 0, 0.392], ["Cu", "4i", 0.2755, 0, 0.9517]], "relaxed_in": "r²SCAN", "starting_structure": "a calculated one from the Alexandria database"}, "values": {"mean_charges_e": {"Y": 1.73, "Pd": -1.29, "Cu": -0.65}, "charges_of_unlike_sites_e": {"Cu1": -0.62, "Cu2": -0.69}, "mean_basin_volumes_Å3": {"Y": 15.5, "Pd": 24.5, "Cu": 18.5}}, "ground_state": {"method": "r²SCAN", "program": "our DFT code", "energy_above_hull_meV_per_atom": 59, "magnetic_order": "none"}, "run_times": {"this_property": ["Our DFT code, r²SCAN single point with Bader charges (9 atoms, 576 k-points): 20 s on 16 vCPUs (AMD EPYC)."]}}